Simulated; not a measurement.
{"formula": "Sr4RhAu", "space_group": "P4/mmm", "property": "plasma frequency and Fermi velocity", "method": {"name": "r²SCAN", "program": "The DFT code and BoltzTraP2 26.3.1", "known_error": "In our tests on 28 metals, its plasma frequencies missed the measured ones by 13% in the median and were mostly too high, most of all in the magnets Fe and FeSn, at 1.7 and 2.6 times the measured."}, "notes": ["BoltzTraP2 interpolated the bands from 4394 irreducible k-points. The sums over the Fermi surface are at 300 K, without spin–orbit coupling. The plasma frequency is Drude's, unscreened. All electrons are taken to have one mean free path λ, which isn't calculated. Correlations that make electrons heavier are left out."], "values": {"plasma_frequency_eV": 1.76, "rms_fermi_velocity_1e5_m_per_s": 4.46, "resistivity_times_mean_free_path_1e-16_ohm_m2": 72.7, "lowest_plasma_frequency_eV": 1.63, "highest_plasma_frequency_eV": 1.82, "resistivity_times_mean_free_path_along_best_axis_1e-16_ohm_m2": 68.1, "resistivity_times_mean_free_path_along_worst_axis_1e-16_ohm_m2": 84.3}, "structure": {"cell": {"a": 5.247, "c": 7.48}, "sites": [["Sr", "4i", 0, 0.5, 0.2379], ["Rh", "1a", 0, 0, 0], ["Au", "1d", 0.5, 0.5, 0.5]], "relaxed_in": "r²SCAN", "starting_structure": "a calculated one from the Alexandria database"}, "ground_state": {"method": "r²SCAN", "program": "dft", "energy_above_hull_meV_per_atom": 28, "magnetic_order": "none"}, "notes_on_the_results": {"notes": ["The plasma frequency is 1.82 eV in the ab plane and 1.63 along c, with a root mean square of 1.76. On their own k-mesh, these sums have 0.21 states per eV and atom at the Fermi level.", "The resistivity times λ is 68.1 × 10⁻¹⁶ Ω m² in the ab plane and 84.3 along c, with a harmonic mean of 72.7."]}, "run_times": {"this_property": ["r²SCAN single point with band energies, 2 runs (6 atoms, 216 k-points): 13 s (bands at 50 k-points) and 25 s (bands at 105 k-points) on 4 vCPUs (AMD EPYC).", "r²SCAN single point with band energies, 10 runs (6 atoms, 216 k-points): from 7 s (bands at 252 k-points) to 28 s (bands at 1,638 k-points) on 16 vCPUs (AMD EPYC), summing to 2.5 min.", "BoltzTraP2, band interpolation and Boltzmann transport, 5 runs (6 atoms, 4 bands): from 2 s (50 irreducible k-points) to 17 s (1,638 irreducible k-points) on 4 vCPUs (Intel Xeon), summing to 28 s.", "BoltzTraP2, band interpolation and Boltzmann transport (6 atoms, 4 bands, 4,394 irreducible k-points): 83 s on 32 vCPUs (Intel Xeon).", "Together these used 88 vCPU-minutes."]}}